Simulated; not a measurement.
{"formula": "LiAg4Cl5", "space_group": "P3m1", "property": "orbital make-up of the electronic states", "method": {"name": "r²SCAN+rVV10, with Löwdin's projections of the states", "program": "our DFT code", "known_error": "In our tests on 61 crystals, our DFT code and VASP agreed within 0.05 eV on a centre and 1 point on a share nine times in ten, but another choice of orbitals often changes a share by 10 to 60% of itself, and typically moves a centre by 0.1 eV, or by 0.3 for an early metal's d and 0.7 for a metal's p."}, "notes": ["Our DFT code projects the states on free atoms' orbitals, made orthogonal by Löwdin's method, and our own script averages over energy, so counts and shares are approximate.", "A shell's centre is the mean energy of the middle 80% of its filled states, over all its element's atoms, and its marks are the means around their 10% and 90% points. Its count includes its share of the bonds, so a formally empty shell has one too.", "Energies are from the valence-band top, and states are counted down to −12 eV, or −17 for Cl 3p. A shell may have gaps between its marks, so its centre is a mean and needn't be a level. Weight in a distant band can pull a mark far out, and the centre too.", "The shares of the highest filled and the lowest empty state are means over any states that are degenerate with them. Those within 0.3 eV can differ, since a flatter band nearby can outweigh that state.", "The remaining notes are on the crystal's structure and ground state.", "r²SCAN+rVV10 puts Cu's and Ag's filled d levels too high, so such a compound's gap is typically 1 to 2 eV too narrow, and can close."], "caution": "Some of these results are doubtful; see the notes after them.", "structure": {"cell": {"a": 3.957, "c": 35.94}, "sites": [["Li", "1a", 0, 0, 0], ["Li", "1a", 0, 0, 0.1889], ["Ag", "1a", 0, 0, 0.383], ["Ag", "1a", 0, 0, 0.5904], ["Ag", "1a", 0, 0, 0.7978], ["Ag", "1b", "1/3", "2/3", 0.0901], ["Ag", "1b", "1/3", "2/3", 0.279], ["Ag", "1b", "1/3", "2/3", 0.4867], ["Ag", "1b", "1/3", "2/3", 0.6941], ["Ag", "1b", "1/3", "2/3", 0.9015], ["Cl", "1a", 0, 0, 0.1247], ["Cl", "1a", 0, 0, 0.3134], ["Cl", "1a", 0, 0, 0.5208], ["Cl", "1a", 0, 0, 0.7282], ["Cl", "1a", 0, 0, 0.9358], ["Cl", "1b", "1/3", "2/3", 0.0205], ["Cl", "1b", "1/3", "2/3", 0.2094], ["Cl", "1b", "1/3", "2/3", 0.4171], ["Cl", "1b", "1/3", "2/3", 0.6245], ["Cl", "1b", "1/3", "2/3", 0.832]], "relaxed_in": "r²SCAN+rVV10", "starting_structure": "a calculated one from the Alexandria database"}, "values": {"filled_shells": {"Ag 4d": {"electrons_per_atom": 9.9, "centre_eV": -2.26, "lower_mark_eV": -4.2, "upper_mark_eV": -0.9}, "Cl 3p": {"electrons_per_atom": 5.6, "centre_eV": -3.41, "lower_mark_eV": -4.7, "upper_mark_eV": -0.9}}, "shares_within_0.3_eV_of_the_valence_band_top_percent": {"Ag 4d": 53, "Cl 3p": 45, "the rest": 2}, "shares_within_0.3_eV_of_the_conduction_band_bottom_percent": {"Cl 3p": 7, "Ag 4d": 2, "the rest": 91}, "shares_of_the_highest_filled_state_percent": {"Cl 3p": 51, "Ag 4d": 48}, "shares_of_the_lowest_empty_state_percent": {"Cl 3p": 4, "Ag 4d": 2, "the rest": 94}}, "ground_state": {"method": "r²SCAN+rVV10", "program": "our DFT code", "energy_above_hull_meV_per_atom": 80, "magnetic_order": "none"}, "notes_on_the_results": {"notes": ["The rest of the states lies in shells that aren't named, such as most elements' outer s, or in no orbital, as between the atoms. At the conduction-band bottom it is so large that the named shells are a poor description. Most metals' empty p shells aren't projected on, so their neighbours' counts and shares take in part of that weight."]}, "run_times": {"this_property": ["Our DFT code, r²SCAN+rVV10 single point with density of states (20 atoms, 192 k-points, 768-point k-mesh for the density of states): 49 s on 16 vCPUs (AMD EPYC)."]}}